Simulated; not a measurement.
{"subject": "Diffusion of one Mo adatom on W(110) with Ta in a quarter of its top layer", "series": ["Adatoms on W(110) with Ta in a quarter of its top layer, in which the adatom changes", "Mo adatoms on W(110), with a solute in a quarter of its top layer, in which the solute changes"], "substrate": "The cell has Ta₄W₆₀ and one adatom, in 10.95 × 10.95 Å at 109°, and is 22.2 Å high. It was cut from the bcc crystal (a = 3.162 Å in r²SCAN+rVV10), with close-packed rows along x, and its lowest 32 atoms are held. The added element's arrangement is a chosen model, p(2×2), and wasn't compared with others, such as mixed, clustered or misfitted ones. The clean slab was relaxed in each semilocal method, also from one random shake, which found nothing lower by over 0.02 eV. No other reconstruction was tried, whatever the real face does.", "method": {"r²SCAN+rVV10": "Plane-wave PAW in the DFT code, with a cutoff of 450 eV (the middle of a smooth one), 3 × 3 k-points centred on Γ, Gaussian smearing of 0.15 eV extrapolated to zero, and a dipole correction. Spin is collinear, with a free moment. Each site and saddle is converged to 0.03 eV/Å on DFT's own forces, and each saddle's DFT curvature along its path is negative or nearly zero, unless a doubt says otherwise. Forces had an SCF tolerance of 1e-6 eV an atom, which is looser than the default. Each energy had the default, and the program's search for lower electronic states.", "PBEsol": "Converged in the same way at its own lattice constant (-0.2%), with a cutoff of 420 eV. Its points began at r²SCAN+rVV10's, and it had no search of its own for other sites or paths.", "RPBE": "Converged in the same way at its own lattice constant (+1.1%), with a cutoff of 420 eV. Its points began at r²SCAN+rVV10's, and it had no search of its own for other sites or paths.", "search": "The learned potential PET-MAD-S v1.6.0 and then PET-OMAD-S v1.0.0, corrected to this case's 19 r²SCAN+rVV10 points, proposed the structures. From 14 unlike places it found 2 sites and traced 4 paths between sites, and 2 exchanges with one surface atom, of which DFT followed the lowest if it came within about 0.6 eV of the hops. Every energy here is DFT's, but which sites a saddle joins, and the stability of each point in other directions, rest on that corrected potential. An exchange that DFT didn't follow can still end far below the adatom's lowest site.", "left_out": "The energies have no zero-point or thermal part, and no spin–orbit coupling. The cell is neutral, and the surface has no defects but those named."}, "known_errors": ["No measurement on a strained, capped, alloyed or partly covered metal was compared. Against 87 measured barriers on flat faces, mostly of metals, r²SCAN+rVV10's median error is 26% (0.08 eV), more often too high than too low, which misses our mark of 20%. Between cases that share an adatom or a substrate and differ by over 0.1 eV, it has the right order in 169 of 186 pairs, with a mean error of 47% of the mean difference. The measurements have errors too, and those of different laboratories sometimes differ severalfold. On the 67 that all three have, the median errors are 25% in r²SCAN+rVV10, 26% in PBEsol and 19% in RPBE.", "Against 26 measured adsorption energies of metal atoms, nearly all on metals, r²SCAN+rVV10's median error is 26% (0.53 eV; always guessing the measured median gives 15%), and it binds too strongly in 21. That misses our mark of 10%.", "A harder search from other starts, begun on another potential, was made for 24 random cases of this sort. It changed none of 31 barriers by over 0.03 eV, and 2 more had a value in only one of the searches. Rearranged structures are only met by chance, and it met one over 0.1 eV below the usual search's lowest in 1 of those cases. In one its lowest site was 1.6 eV (20%) higher.", "In 15 random cases on flat metals, two more layers with a finer k-mesh and more vacuum changed barriers by a mean of 0.01 eV (2% of their mean size) and at most 0.03 eV, and adsorption energies by a mean of 0.04 eV (1% or less of their mean size) and at most 0.14 eV. In 1 case the larger cell gave no barrier. In one more the two cells' lowest sites were unlike structures, 2.8 eV apart.", "In 11 random cases on flat metals, a wider cell changed barriers by a mean of 0.01 eV (3% of their mean size) and at most 0.07 eV, and adsorption energies by a mean of 0.04 eV (1% of their mean size) and at most 0.11 eV. In one more the two cells' lowest sites were unlike structures, 1.1 eV apart."], "meanings": "An adsorption energy is from the clean slab and the free atom, and is negative where the atom binds. A barrier for hopping is the highest saddle on the lowest route that was found from the adatom's lowest site to a copy of it, less that site's energy. A structure counts as rearranged, and not as a site, if an atom of the slab has left its place, or if the adatom lies over 2 Å below where it would touch the slab from above (by covalent radii).", "energies_eV": {"barrier for hopping, in the easiest direction": {"r²SCAN+rVV10": 1.394, "PBEsol": 1.375, "RPBE": 1.326}, "adsorption energy": {"r²SCAN+rVV10": -5.297, "PBEsol": -6.273, "RPBE": -5.128}}, "agreement_between_methods": ["The barrier for hopping spans 0.068 eV among these 3 methods, or 5% of their mean size.", "The adsorption energy spans 1.145 eV among these 3 methods, or 21% of their mean size.", "They agree on the sign of each energy that more than one of them gives."], "rates_per_second": {"about": "At 25, 100, 250 and 400 °C, for crossing one copy of that saddle from the site that its barrier counts from, by transition-state theory with no tunnelling or recrossing. Every method takes r²SCAN+rVV10's prefactors, which treat the adatom alone, on a held slab, as a quantum harmonic oscillator. The prefactors haven't been checked against measurements, and an error of 0.1 eV in a barrier changes a rate 49-fold at 25 °C and 5.6-fold at 400 °C.", "hopping, in the easiest direction": {"prefactor": "2.8e12, 2.8e12, 2.8e12, 2.8e12 (from vibrations of 2.6, 4.3 and 7.5 THz at the site, and 4.1 and 7.4 THz across the saddle)", "r²SCAN+rVV10": "7.6e-12, 4.1e-7, 1.0e-1, 1.0e2", "PBEsol": "1.6e-11, 7.5e-7, 1.6e-1, 1.4e2", "RPBE": "1.1e-10, 3.4e-6, 4.7e-1, 3.3e2", "fastest_over_slowest": "14, 8.3, 4.5, 3.2"}}, "routes_in_r²SCAN+rVV10": {"barrier for hopping, in the easiest direction": "Routes of this height span the whole plane. On the corrected potential one of them has 2 moves, of 3.0 and 2.5 Å, and advances by (-1.8, 5.2) Å."}, "sites_and_saddles_in_r²SCAN+rVV10": {"lowest site": {"place": "0.3 Å from a long bridge (the lattice's own site)", "nearest_neighbours_A": "2 W at 2.46, 1 W at 2.62, 1 Ta at 3.01", "height_over_the_clean_slab's_outermost_atom_A": 1.75, "most_displaced_atom_of_the_slab": "Ta, by 0.09 Å", "adatom's_Bader_charge_e": -0.16, "adatom's_Hirshfeld_moment_muB": 0.0, "change_in_the_work_function_eV": -0.49, "atoms_around_the_adatom_A": "Mo 0.00 0.00 0.00; W 1.17 1.12 -1.85; W -0.66 -1.48 -1.85; W -1.58 1.12 -1.77; Ta 2.05 -1.45 -1.67; W 0.26 -0.19 -4.03; Ta -3.41 -1.46 -1.73; Ta 0.24 3.70 -1.73"}, "saddle of the hop": {"energy_over_the_lowest_site_eV": 1.394, "place": "a short bridge", "nearest_neighbours_A": "1 W at 2.34, 1 Ta at 2.48", "height_over_the_clean_slab's_outermost_atom_A": 1.83, "most_displaced_atom_of_the_slab": "W, by 0.10 Å", "adatom's_Bader_charge_e": -0.11, "adatom's_Hirshfeld_moment_muB": 0.0, "change_in_the_work_function_eV": -0.44, "adatom's_rough_share_of_the_motion_along_the_path": 0.95, "atoms_around_the_adatom_A": "Mo 0.00 0.00 0.00; W -1.26 0.04 -1.97; Ta 1.61 0.07 -1.88; W -0.28 -2.48 -1.87; W 0.61 2.57 -1.87; W -2.14 2.62 -1.90; W 2.47 -2.53 -1.91"}, "other site 1": {"energy_over_the_lowest_site_eV": 0.541, "place": "a long bridge (the lattice's own site)", "nearest_neighbours_A": "1 W at 2.41, 1 Ta at 2.52, 1 W at 2.79, 1 W at 2.81", "height_over_the_clean_slab's_outermost_atom_A": 1.76, "most_displaced_atom_of_the_slab": "W, by 0.13 Å", "adatom's_Bader_charge_e": -0.18, "adatom's_Hirshfeld_moment_muB": 0.0, "change_in_the_work_function_eV": -0.47, "atoms_around_the_adatom_A": "Mo 0.00 0.00 0.00; W 0.86 1.24 -1.88; Ta -1.02 -1.43 -1.80; W 1.69 -1.35 -1.76; W -1.86 1.16 -1.77; W -0.08 -0.09 -4.07"}}, "clean_surface": {"work_function_eV": {"r²SCAN+rVV10": 4.93, "PBEsol": 4.85, "RPBE": 4.62}, "top_layer's_d_band_centre_from_the_Fermi_level_eV": {"r²SCAN+rVV10": {"Ta": 0.87, "W": 0.09}}}, "free_atom": {"moment_muB": {"r²SCAN+rVV10": 6.0, "PBEsol": 6.0, "RPBE": 6.0}}, "run_times": ["r²SCAN+rVV10 relaxation of a bulk metal in the DFT code (1 atoms): 9 s on 8 vCPUs (AMD EPYC).", "r²SCAN+rVV10 relaxation of a clean slab (64 atoms): 400 s on 16 vCPUs (AMD EPYC).", "search for sites and paths on the learned potential PET-MAD-S v1.6.0 (65 atoms): 149 s on 8 vCPUs (Intel Xeon).", "r²SCAN+rVV10 single points that steer the search in the DFT code, 5 runs (65 atoms): 191 to 560 s each on 16 vCPUs (AMD EPYC, AMD EPYC 9755).", "search for sites and paths on the learned potential PET-OMAD-S v1.0.0, corrected to the DFT points so far, 2 runs (65 atoms): 205 to 257 s each on 8 vCPUs (AMD EPYC).", "r²SCAN+rVV10 points that settle a minimum, and its search for lower states, in the DFT code, 2 runs (65 atoms): 980 to 1,445 s each on 16 vCPUs (Intel Xeon).", "r²SCAN+rVV10 points that settle a saddle, and its search for lower states, in the DFT code (65 atoms): 777 s on 16 vCPUs (AMD EPYC).", "r²SCAN+rVV10 single point of a clean slab, with the search for lower states, in the DFT code (64 atoms): 1,522 s on 16 vCPUs (AMD EPYC).", "r²SCAN+rVV10 states of a free atom in the DFT code (1 atoms): 25 s on 8 vCPUs (AMD EPYC).", "r²SCAN+rVV10 single points for the adatom's vibrations in the DFT code, 2 runs (65 atoms): 224 to 234 s each on 16 vCPUs (AMD EPYC).", "PBEsol relaxation of a bulk metal in the DFT code (1 atoms): 8 s on 8 vCPUs (AMD EPYC).", "PBEsol relaxation of a clean slab, 2 runs (64 atoms): 21 to 858 s each on 16 vCPUs (AMD EPYC, Intel Xeon).", "PBEsol single point of a clean slab, with the search for lower states, in the DFT code (64 atoms): 403 s on 16 vCPUs (AMD EPYC).", "PBEsol states of a free atom in the DFT code (1 atoms): 10 s on 8 vCPUs (AMD EPYC).", "PBEsol points that settle a minimum, and its search for lower states, in the DFT code (65 atoms): 422 s on 16 vCPUs (Intel Xeon).", "PBEsol points that settle a saddle, and its search for lower states, in the DFT code (65 atoms): 870 s on 16 vCPUs (Intel Xeon).", "RPBE relaxation of a bulk metal in the DFT code (1 atoms): 7 s on 8 vCPUs (AMD EPYC).", "RPBE relaxation of a clean slab, 2 runs (64 atoms): 28 to 447 s each on 16 vCPUs (AMD EPYC, Intel Xeon).", "RPBE single point of a clean slab, with the search for lower states, in the DFT code (64 atoms): 316 s on 16 vCPUs (Intel Xeon).", "RPBE states of a free atom in the DFT code (1 atoms): 9 s on 8 vCPUs (AMD EPYC).", "RPBE points that settle a minimum, and its search for lower states, in the DFT code (65 atoms): 578 s on 16 vCPUs (Intel Xeon).", "RPBE points that settle a saddle, and its search for lower states, in the DFT code (65 atoms): 434 s on 16 vCPUs (AMD EPYC)."]}